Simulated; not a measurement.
{"formula": "La2HfN2Se2", "space_group": "I4/mmm", "property": "lattice thermal conductivity", "of": {"temperature_K": 300}, "method": {"name": "harmonic phonons by finite displacements in r²SCAN", "program": "Our DFT code for the forces and phonopy 4.13 for the interpolation, with our own scripts for the force constants and sums", "known_error": "In our tests of r²SCAN, 11 of 136 crystals with a measured structure had an imaginary mode, and in 7 crystals whose lowest mode was at 20i to 73i cm⁻¹, VASP's lay within 9 cm⁻¹ of it."}, "notes": ["Wavevectors q are in the reciprocal axes of the conventional cell.", "The values leave out spin–orbit coupling.", "The remaining notes are on the crystal's structure and ground state.", "The gap in r²SCAN is typically 20 to 30% too narrow, by our tests.", "With spin–orbit coupling a gap in r²SCAN is usually too narrow, so it needn't be nearer the real one than the gap without."], "caution": "Some of these results are doubtful; see the notes after them.", "structure": {"cell": {"a": 4.275, "c": 15.422}, "sites": [["La", "4e", 0, 0, 0.3867], ["Hf", "2a", 0, 0, 0], ["N", "4c", 0, 0.5, 0], ["Se", "4e", 0, 0, 0.1772]], "relaxed_in": "r²SCAN", "starting_structure": "a calculated one from the Alexandria database"}, "values": {"conductivity_W_per_m_K": null}, "ground_state": {"method": "r²SCAN", "program": "our DFT code", "energy_above_hull_meV_per_atom": 29, "magnetic_order": "none"}, "notes_on_the_results": {"notes": ["No conductivity was calculated, since the Boltzmann equation needs every phonon to be real.", "There are imaginary modes at 5 of the 10 wavevectors that were calculated. The lowest calculated mode is 163i cm⁻¹ at q = (1/2, 1/2, 1/2). It has 100% of its kinetic energy on N, and moves the atoms mostly perpendicular to c. N moves furthest. So the crystal would distort at 0 K, unless zero-point motion prevents it. Heat can make such a structure stable, which harmonic phonons can't show."]}, "run_times": {"this_property": ["Our DFT code, r²SCAN single point, 9 runs (7 atoms, 256 k-points): 14 to 42 s each on 4 vCPUs (AMD EPYC), summing to 5.1 min.", "Our DFT code, r²SCAN single point, 40 runs: from 15 s (14 atoms, 128 k-points) to 48 s (28 atoms, 64 k-points) on 16 vCPUs (AMD EPYC), summing to 23 min.", "Our DFT code, r²SCAN DFPT permittivity and Born charges with their ground state (7 atoms, 200 k-points, further k-points of its own for the field's response): 21 s on 16 vCPUs (AMD EPYC).", "phonopy, phonon spectrum and thermal properties from given force constants (7 atoms): 2 s on 4 vCPUs (AMD EPYC).", "phonopy, phonon density of states from given force constants (7 atoms): 2 s on 4 vCPUs (AMD EPYC).", "Together these used 6.5 vCPU-hours."]}}